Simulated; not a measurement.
{"material": "amorphous Ga₀.₈Si₀.₂O₀.₉₇N₀.₄₂ on 4H-SiC", "family": "amorphous insulators on GaN and silicon carbide", "design": {"channel": "4H-SiC", "host": "Ga", "guest": "Si", "share": 0.2, "nitrogen": 0.3}, "what": "one cell of amorphous Ga₀.₈Si₀.₂O₀.₉₇N₀.₄₂", "formula": "Ga42N22O52Si11", "method": "Quenched from the melt with the learned potential PET-MAD, which also gave the vibrations, and relaxed with its cell in r²SCAN (our DFT code). The gap with vibrations is from one snapshot, so its difference from the gap at rest is noisy. A gap is at Γ. It passes over one filled level for every 20 anions, and up to as many empty ones that are spread over fewer than ten atoms. The optical permittivity is from r²SCAN in VASP.", "check_against_measurements": {"summary": "Barriers for holes were compared with 18 photoemission values from three groups, mostly of simple oxides on GaN. A change of insulator within one group's values was 0.63 eV off, against 1.03 eV for predicting no change, but among the metal oxides alone it was hardly better than predicting no change. Barriers for electrons failed the same check (1.6 eV off, no better than no change), and oxynitrides, the interface's own dipole and the other properties are unchecked.", "properties": {"barrier for holes": {"bar": "missed, with an error in a change of 0.63 eV, where 0.5 was allowed and predicting no change gives 1.03", "least_change_taken_as_resolved": "0.65 eV"}}, "failed": {"barrier for electrons": "an error in a change of 1.63 eV, against a bar of 0.50 and 1.60 for predicting no change"}}, "known_limit": "Against 12 measured cases on GaN and SiC, ten of this method's conduction edges were within about 0.8 eV, as often high as low. MgO's was about 3 eV too low, and that of an oxide of Al and Ti 1.5 eV too high. So a change in the barrier for electrons between insulators was no better than predicting none.", "caveats": ["By our own rule, a cell is partly crystallised if its cations' strongest Bragg peak is over half a perfect crystal's. Glassy ones have 0.15 to 0.4 of it, and some lie between.", "The hybrid's gaps of these glasses can miss those of real films by about 2 eV either way. Silica's is 9.9 eV against a measured 8.9 (Afanas'ev and Stesmans, 2000), and MgO's barriers on GaN are 2.3 eV for holes and 0.1 for electrons, against a measured 1.2 and 2.8 (Supardan and colleagues, 2019)."], "quench_ps": 14.4, "partly_crystallised": false, "density_g_cm3": 4.336, "optical_permittivity_zz": 3.626, "gap_ev": {"r2scan": 2.383, "hse06": 3.37, "dielectric_dependent_pbe0": 4.331, "dielectric_dependent_pbe0_with_vibrations": 4.096}, "cations": {"Ga": {"anions_around": 4.143, "median_bond_angstrom": 1.898}, "Si": {"anions_around": 4.0, "median_bond_angstrom": 1.668}}, "largest_force_left_ev_angstrom": 0.03, "structure_from_learned_potential": {"lattice_angstrom": [[11.877, 0.0, 0.0], [0.0, 11.877, 0.0], [0.0, 0.0, 11.877]], "sites_fractional": [["O", 0.9948, 0.6985, 0.9059], ["Si", 0.0593, 0.3823, 0.0193], ["O", 0.1039, 0.3222, 0.1327], ["Ga", 0.1092, 0.3553, 0.3074], ["O", 0.2257, 0.4488, 0.283], ["O", 0.728, 0.408, 0.6892], ["O", 0.5303, 0.1172, 0.0262], ["O", 0.2961, 0.2423, 0.0289], ["Ga", 0.6151, 0.6912, 0.5865], ["Ga", 0.0436, 0.6193, 0.78], ["O", 0.6948, 0.4624, 0.0732], ["O", 0.1899, 0.9184, 0.9046], ["O", 0.9734, 0.5066, 0.6923], ["N", 0.3478, 0.4825, 0.0276], ["Si", 0.6406, 0.7678, 0.1011], ["O", 0.3547, 0.6836, 0.9301], ["Ga", 0.6081, 0.6573, 0.3533], ["N", 0.8028, 0.8622, 0.7992], ["Ga", 0.2774, 0.3366, 0.53], ["Ga", 0.1059, 0.1897, 0.5514], ["Ga", 0.7374, 0.1361, 0.2043], ["Ga", 0.8143, 0.3654, 0.1104], ["Si", 0.3855, 0.3427, 0.0171], ["Ga", 0.0168, 0.9594, 0.423], ["Ga", 0.0444, 0.853, 0.95], ["Ga", 0.7417, 0.0072, 0.7454], ["O", 0.448, 0.9095, 0.8809], ["Ga", 0.1682, 0.2972, 0.7739], ["Si", 0.4273, 0.8178, 0.2152], ["Ga", 0.422, 0.6137, 0.0745], ["O", 0.1693, 0.773, 0.3065], ["O", 0.0305, 0.935, 0.2597], ["O", 0.1037, 0.5157, 0.0173], ["N", 0.7747, 0.6673, 0.6127], ["Ga", 0.8212, 0.517, 0.6481], ["O", 0.7387, 0.3662, 0.2527], ["O", 0.7624, 0.718, 0.1347], ["O", 0.2062, 0.9644, 0.6537], ["O", 0.9101, 0.568, 0.1522], ["Ga", 0.1937, 0.1858, 0.1294], ["Si", 0.8453, 0.6612, 0.2308], ["O", 0.7801, 0.6032, 0.8549], ["N", 0.7697, 0.6427, 0.3514], ["N", 0.8836, 0.1033, 0.2207], ["Ga", 0.4742, 0.1703, 0.1729], ["Ga", 0.1368, 0.0149, 0.7785], ["Ga", 0.0195, 0.4687, 0.5381], ["Ga", 0.3735, 0.4282, 0.268], ["O", 0.7867, 0.1922, 0.4114], ["Ga", 0.4929, 0.8683, 0.734], ["N", 0.5272, 0.3424, 0.6913], ["O", 0.5666, 0.7751, 0.2242], ["N", 0.3865, 0.8657, 0.3447], ["O", 0.1255, 0.1902, 0.2946], ["N", 0.4653, 0.3322, 0.1467], ["O", 0.3285, 0.7942, 0.7386], ["O", 0.5611, 0.5131, 0.859], ["O", 0.2578, 0.1755, 0.4981], ["Si", 0.6529, 0.3163, 0.6237], ["Ga", 0.9579, 0.1799, 0.3312], ["O", 0.7429, 0.2269, 0.0774], ["Ga", 0.6198, 0.1838, 0.409], ["Ga", 0.0113, 0.6378, 0.0527], ["Ga", 0.5492, 0.1011, 0.6326], ["O", 0.0092, 0.6146, 0.4822], ["N", 0.2359, 0.7807, 0.5186], ["O", 0.9495, 0.7402, 0.2752], ["O", 0.1837, 0.5588, 0.7949], ["Ga", 0.8633, 0.7025, 0.4722], ["O", 0.951, 0.3374, 0.3209], ["O", 0.5362, 0.0643, 0.4802], ["N", 0.0845, 0.7733, 0.0901], ["N", 0.4372, 0.3194, 0.8823], ["O", 0.6641, 0.316, 0.883], ["O", 0.8535, 0.0097, 0.6406], ["Ga", 0.659, 0.184, 0.9568], ["O", 0.4278, 0.1398, 0.717], ["N", 0.9871, 0.1118, 0.4773], ["N", 0.292, 0.3321, 0.6897], ["Ga", 0.8325, 0.1297, 0.5495], ["Ga", 0.7424, 0.7243, 0.7684], ["O", 0.9251, 0.3792, 0.012], ["O", 0.7345, 0.0665, 0.889], ["Ga", 0.2408, 0.5403, 0.9299], ["O", 0.0434, 0.7469, 0.6914], ["O", 0.3897, 0.3777, 0.4301], ["N", 0.6376, 0.3365, 0.476], ["O", 0.3637, 0.7028, 0.1816], ["Si", 0.062, 0.8038, 0.2251], ["Ga", 0.5221, 0.9626, 0.0101], ["Ga", 0.5299, 0.446, 0.4409], ["O", 0.6012, 0.9696, 0.6937], ["Ga", 0.4956, 0.9109, 0.4532], ["O", 0.4163, 0.9043, 0.5914], ["Ga", 0.5006, 0.6603, 0.8617], ["Ga", 0.0843, 0.7393, 0.54], ["Ga", 0.982, 0.0291, 0.1303], ["N", 0.5716, 0.7288, 0.739], ["N", 0.6592, 0.8912, 0.0365], ["N", 0.5216, 0.5162, 0.2873], ["Ga", 0.6831, 0.56, 0.96], ["Ga", 0.3116, 0.8312, 0.8915], ["O", 0.1077, 0.1647, 0.7149], ["N", 0.5691, 0.6675, 0.0174], ["Ga", 0.7989, 0.3599, 0.3974], ["N", 0.5965, 0.1332, 0.2641], ["N", 0.1187, 0.3523, 0.4994], ["O", 0.4224, 0.91, 0.1163], ["Si", 0.5582, 0.3793, 0.8292], ["O", 0.9225, 0.9312, 0.0229], ["Ga", 0.2479, 0.1106, 0.3584], ["Si", 0.4099, 0.2728, 0.7442], ["O", 0.5985, 0.7939, 0.464], ["O", 0.5498, 0.5878, 0.4954], ["Si", 0.2871, 0.8601, 0.6256], ["Ga", 0.7872, 0.9226, 0.9505], ["O", 0.3276, 0.1365, 0.2289], ["O", 0.006, 0.9465, 0.8104], ["Ga", 0.5989, 0.4175, 0.1893], ["Ga", 0.9342, 0.8723, 0.6888], ["Si", 0.251, 0.8437, 0.3898], ["O", 0.1136, 0.3303, 0.9058], ["N", 0.695, 0.1776, 0.6343], ["O", 0.1101, 0.0768, 0.0674], ["O", 0.8667, 0.4361, 0.5126], ["O", 0.1897, 0.9706, 0.4037], ["N", 0.9573, 0.84, 0.5101]]}, "structure_after_r2scan": {"lattice_angstrom": [[11.878, -0.114, 0.193], [-0.114, 11.944, -0.136], [0.193, -0.136, 11.822]], "sites_fractional": [["O", 0.9938, 0.6971, 0.9078], ["Si", 0.064, 0.3851, 0.0233], ["O", 0.1011, 0.3227, 0.1349], ["Ga", 0.1093, 0.3512, 0.3103], ["O", 0.2285, 0.4437, 0.2869], ["O", 0.7271, 0.4096, 0.6903], ["O", 0.533, 0.1158, 0.0263], ["O", 0.2958, 0.2417, 0.0331], ["Ga", 0.6153, 0.6898, 0.587], ["Ga", 0.0461, 0.6207, 0.779], ["O", 0.6969, 0.4646, 0.0691], ["O", 0.1872, 0.9161, 0.9016], ["O", 0.9721, 0.5101, 0.6914], ["N", 0.3474, 0.482, 0.0252], ["Si", 0.6415, 0.7687, 0.1014], ["O", 0.3543, 0.6841, 0.9332], ["Ga", 0.6059, 0.6548, 0.356], ["N", 0.8033, 0.861, 0.7994], ["Ga", 0.2756, 0.336, 0.5292], ["Ga", 0.0998, 0.1918, 0.5506], ["Ga", 0.7372, 0.1413, 0.198], ["Ga", 0.8165, 0.3735, 0.1058], ["Si", 0.3839, 0.3434, 0.0175], ["Ga", 0.0174, 0.9597, 0.4251], ["Ga", 0.0446, 0.8505, 0.9492], ["Ga", 0.7419, 0.9995, 0.7488], ["O", 0.4463, 0.9088, 0.8844], ["Ga", 0.1662, 0.2953, 0.7721], ["Si", 0.4284, 0.8155, 0.2175], ["Ga", 0.4188, 0.6137, 0.0746], ["O", 0.1671, 0.7771, 0.3077], ["O", 0.0318, 0.9369, 0.2608], ["O", 0.1074, 0.5186, 0.0255], ["N", 0.7738, 0.6677, 0.6114], ["Ga", 0.8199, 0.5214, 0.6532], ["O", 0.742, 0.3738, 0.2504], ["O", 0.7625, 0.7217, 0.1345], ["O", 0.214, 0.9659, 0.6567], ["O", 0.9058, 0.5698, 0.148], ["Ga", 0.1898, 0.1851, 0.1301], ["Si", 0.8426, 0.6645, 0.2285], ["O", 0.7785, 0.6023, 0.8462], ["N", 0.7673, 0.6448, 0.3508], ["N", 0.8777, 0.096, 0.2207], ["Ga", 0.4736, 0.1746, 0.172], ["Ga", 0.1364, 0.0149, 0.7788], ["Ga", 0.0168, 0.4695, 0.5358], ["Ga", 0.3767, 0.4272, 0.2712], ["O", 0.7872, 0.193, 0.4112], ["Ga", 0.4915, 0.8661, 0.7358], ["N", 0.5272, 0.3427, 0.6893], ["O", 0.5662, 0.7764, 0.2253], ["N", 0.387, 0.8686, 0.3466], ["O", 0.1246, 0.1876, 0.2922], ["N", 0.4653, 0.3353, 0.1451], ["O", 0.3266, 0.7926, 0.7402], ["O", 0.5606, 0.5117, 0.8588], ["O", 0.2516, 0.1775, 0.4949], ["Si", 0.6538, 0.3186, 0.621], ["Ga", 0.9501, 0.1766, 0.3311], ["O", 0.7485, 0.2314, 0.073], ["Ga", 0.6212, 0.1831, 0.4085], ["Ga", 0.0142, 0.6397, 0.0531], ["Ga", 0.5537, 0.0997, 0.6352], ["O", 0.0102, 0.614, 0.478], ["N", 0.2364, 0.7823, 0.5186], ["O", 0.9491, 0.7415, 0.2735], ["O", 0.184, 0.5617, 0.797], ["Ga", 0.8644, 0.6998, 0.4708], ["O", 0.9512, 0.3334, 0.3236], ["O", 0.548, 0.0579, 0.4812], ["N", 0.089, 0.7755, 0.0885], ["N", 0.4335, 0.3181, 0.88], ["O", 0.6595, 0.3154, 0.8829], ["O", 0.848, 0.007, 0.6363], ["Ga", 0.6623, 0.1852, 0.9552], ["O", 0.4247, 0.141, 0.7097], ["N", 0.9829, 0.1118, 0.4761], ["N", 0.2915, 0.3317, 0.6879], ["Ga", 0.8285, 0.1283, 0.5498], ["Ga", 0.7399, 0.7247, 0.7672], ["O", 0.9311, 0.3795, 0.0071], ["O", 0.7405, 0.0667, 0.8907], ["Ga", 0.2417, 0.5366, 0.9292], ["O", 0.0436, 0.7461, 0.6916], ["O", 0.3917, 0.3744, 0.4292], ["N", 0.6395, 0.3374, 0.4738], ["O", 0.3644, 0.6983, 0.1893], ["Si", 0.064, 0.8064, 0.2249], ["Ga", 0.523, 0.9609, 0.012], ["Ga", 0.5319, 0.444, 0.4427], ["O", 0.5995, 0.9726, 0.7022], ["Ga", 0.498, 0.9082, 0.4532], ["O", 0.4203, 0.9009, 0.594], ["Ga", 0.5017, 0.6589, 0.8641], ["Ga", 0.0847, 0.7382, 0.5388], ["Ga", 0.9809, 0.0246, 0.1311], ["N", 0.5713, 0.7299, 0.7409], ["N", 0.6594, 0.8917, 0.0378], ["N", 0.5238, 0.5159, 0.2907], ["Ga", 0.682, 0.5592, 0.9564], ["Ga", 0.3092, 0.8296, 0.8955], ["O", 0.1025, 0.1641, 0.7148], ["N", 0.5702, 0.667, 0.0178], ["Ga", 0.799, 0.3614, 0.3957], ["N", 0.5951, 0.1424, 0.261], ["N", 0.1166, 0.3523, 0.5008], ["O", 0.4219, 0.9016, 0.116], ["Si", 0.5566, 0.3774, 0.828], ["O", 0.9225, 0.9254, 0.0236], ["Ga", 0.2455, 0.1098, 0.3553], ["Si", 0.4078, 0.2732, 0.7403], ["O", 0.5961, 0.7896, 0.4643], ["O", 0.547, 0.5846, 0.5013], ["Si", 0.2892, 0.8584, 0.6283], ["Ga", 0.7895, 0.9239, 0.9514], ["O", 0.328, 0.1333, 0.2259], ["O", 0.0041, 0.9472, 0.8077], ["Ga", 0.6014, 0.419, 0.1882], ["Ga", 0.9345, 0.8723, 0.6858], ["Si", 0.2502, 0.8466, 0.3916], ["O", 0.13, 0.3397, 0.9097], ["N", 0.6949, 0.182, 0.6324], ["O", 0.1083, 0.0756, 0.0646], ["O", 0.8645, 0.441, 0.5115], ["O", 0.1883, 0.9717, 0.4066], ["N", 0.9608, 0.8385, 0.5126]]}, "run_times": ["r²SCAN and HSE06 on the channel's crystal in our DFT code (8 atoms): 8 s on 16 vCPUs (Intel Xeon).", "melt, quench and vibrations of the glass with PET-MAD, 6 runs (127 atoms): 2,746 to 3,170 s each on 4 vCPUs (AMD EPYC).", "r²SCAN relaxation of the glass in our DFT code, 6 runs (127 atoms): 212 to 664 s each on 16 vCPUs (Intel Xeon).", "levels of the glass in our DFT code, once with HSE06 and twice with dielectric-dependent PBE0, 6 runs (127 atoms): 625 to 911 s each on 16 vCPUs (Intel Xeon).", "melt and quench of the insulator on the channel with PET-MAD, 10 runs (298 atoms): 1,066 to 2,750 s each on 16 vCPUs (AMD EPYC, Intel Xeon).", "r²SCAN relaxation of the stack in our DFT code, 10 runs (394 atoms): 222 to 435 s each on 16 vCPUs (Intel Xeon)."]}